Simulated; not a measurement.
{"formula": "Nb3Co3C", "space_group": "Fd-3m", "property": "magnetic moments under pressure", "method": {"name": "r²SCAN, from cells of slightly less and more volume with the shape and atoms relaxed, at 0 K", "program": "dft", "known_error": "In our tests of r²SCAN on three strongly magnetic metals, the net moment's fall with pressure was within 12% of the measured one in two of them, but three times too small in YFe₂, and in 29 crystals whose d ln m/d ln V was 1 or more, another meta-GGA found no magnetic order in half, and typically differed by a factor of two in the rest."}, "notes": ["The remaining notes are on the crystal's structure and ground state.", "r²SCAN puts the magnetic metals Cr, Fe and Co too low in energy beside many of their compounds, so one that has been made can seem unstable, most of all where that element is among its competing phases.", "r²SCAN can give a metal moments that are too large, or that the real one lacks, and can choose the wrong order."], "values": {"log_moment_slope_with_log_volume": 1.5, "hydrostatic_bulk_modulus_GPa": 199}, "structure": {"origin_choice": 2, "cell": {"a": 11.373}, "sites": [["Nb", "48f", 0.4322, 0.125, 0.125], ["Co", "16c", 0, 0, 0], ["Co", "32e", 0.2012, 0.2012, 0.2012], ["C", "16d", 0.5, 0.5, 0.5]], "relaxed_in": "r²SCAN", "starting_structure": "a calculated one from the Materials Project"}, "ground_state": {"method": "r²SCAN", "program": "dft", "energy_above_hull_meV_per_atom": 36, "magnetic_order": "ferromagnetic"}, "notes_on_the_results": {"notes": ["With 2% less and more volume (steps of 0.02 in ln V), and the shape and atoms relaxed, in the same magnetic order, the pressure changes by +4.17 and −3.77 GPa, which is a bulk modulus of 199 GPa.", "The integral of the spin density's size, which is 0.89 μB per atom, changes by −3.12% when squeezed and by +2.88% when stretched, so d ln m/d ln V is 1.50. The net moment changes by −0.227 and +0.240 μB per formula unit."]}, "run_times": {"this_property": ["r²SCAN relaxation in a fixed cell, 3 runs (28 atoms, 6×6×6 k-mesh, spin-polarised, 3 steps): 44 to 49 s each on 16 vCPUs (AMD EPYC), summing to 2.3 min."]}}